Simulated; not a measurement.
{"formula": "La3Ir2Si3", "space_group": "Cmcm", "property": "Mössbauer parameters", "of": {"nucleus": "193Ir"}, "method": {"name": "r²SCAN", "program": "dft", "known_error": "These runs use's own PAW data, which differ from the ground state's."}, "notes": ["Spin–orbit coupling is left out, which can move the gradients at and beside Ir. In our tests it moved some heavy elements' by next to nothing, and Bi's in Bi₂Se₃ by over half."], "values": {"sites": {"Ir": {"isomer_shift_mm_per_s": 1.05, "quadrupole_splitting_mm_per_s": 2.97, "Vzz_1e21_V_per_m2": 19.3, "asymmetry": 0.05, "Vzz_axis": "towards a neighbouring Si"}}}, "structure": {"cell": {"a": 4.223, "b": 11.524, "c": 14.74}, "sites": [["La", "4c", 0, 0.1471, 0.25], ["La", "8f", 0, 0.432, 0.1041], ["Ir", "8f", 0, 0.2805, 0.6065], ["Si", "4c", 0, 0.8424, 0.25], ["Si", "8f", 0, 0.1684, 0.0361]], "relaxed_in": "r²SCAN", "starting_structure": "a calculated one from the Alexandria database"}, "ground_state": {"method": "r²SCAN", "program": "dft", "energy_above_hull_meV_per_atom": 92, "magnetic_order": "none"}, "notes_on_the_results": {"notes": ["The parameters are for atoms at rest. Velocities are for the γ ray of 73 keV. The splitting has the sign of eQVzz, for the ground level's tabulated quadrupole moment Q of +751 mb (Stone, IAEA, INDC(NDS)-0833, 2021).", "By Löwdin's projections in the DFT code, Ir's d orbitals hold 8.05 electrons, and dxy + dx²−y² − (dxz + dyz)/2 − dz² is −0.03, with z along the axis of Vzz. These counts move charge from anions to cations, so they compare only between sites with like neighbours, and to about 0.03 electron. A positive imbalance makes Vzz more positive, but uneven p orbitals, which aren't counted, often outweigh it.", "The isomer shift is against Ir metal, from the density at the nucleus by a straight line that is fitted to the measured shifts of 7 sites. So few sites make the known error itself unsure, and five of them are complex ions, which we calculated in salts of our own choice."]}, "run_times": {"this_property": ["r²SCAN single point with electric field gradients (16 atoms, 576 k-points): 5.0 min on 4 vCPUs (Intel Xeon).", "r²SCAN single point with electric field gradients on a coarser k-mesh as a check (16 atoms, 288 k-points): 71 s on 4 vCPUs (Intel Xeon).", "r²SCAN single point (16 atoms, 288 k-points): 14 s on 16 vCPUs (AMD EPYC).", "Together these used 29 vCPU-minutes."]}}